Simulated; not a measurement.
{"material": "A free film of brookite (Pbca) TiO2 with (100) faces, 6 layers of cations thick, at its crystal's own lattice, with 1 × (O replaced by 2 Cl) on each face of the cell", "series": ["A free film of brookite (Pbca) TiO2 with (100) faces, 6 layers of cations thick, at its crystal's own lattice, with both faces ended alike. What changes is the ending."], "method": "Plane-wave PAW DFT in VASP 6.6.1, with static nuclei and a 600 eV cutoff, on a neutral periodic film of Ti12O22Cl4 with 14 Å of vacuum and a dipole correction. It was cut from the crystal's r²SCAN+rVV10 structure (indexed on a cell of 9.167, 5.441 and 5.123 Å at 90.0°, 90.0° and 90.0°), with a face of 5.123 × 5.441 Å at 90.0°. Energies are on a 2×2 k-mesh that is shifted off Γ. Levels are on a 2×2 one with Γ, which can miss a band's edge, and so are HSE06's energies, as differences from r²SCAN+rVV10's. One-shot HSE06 is HSE06's energy and levels on r²SCAN+rVV10's orbitals, without self-consistency. There is no vibrational energy, substrate or electrode. The learned potential PET-MAD, with an electrostatic term of ours, relaxed 858 arrangements of a face on 3 cuts of the crystal, with the inside held, and then 45 whole films. With its steps, r²SCAN+rVV10 relaxed 4 structures, and this is the lowest that keeps the phase. The others ended +0.20, +0.94 and +1.00 eV from it. No larger cell was searched, and no other phase unless the film fell into it. Every atom was free, with no symmetry. The other functionals' values are single points on that structure and on its crystal's. By our own marks, a film keeps its phase if at most a twentieth of its middle layers' bonds break, as few are new, and as vectors they lie within 0.35 Å of the crystal's on average. A bond that moves by over 1.2 Å counts as broken.", "known_errors": ["We have no measured energy for this sort of ending.", "The crystals' ionisation energies in HSE06, one-shot or self-consistent, against 9 from photoemission on oxides and GaN: 7% off on average (our mark is 10%), and 3 are too large in size; the changes between them are 71% off (mark 50%), and 24 of 27 go the right way. This missed our marks.", "A search with twice the effort, from another seed, found a lower form, by over 0.02 J/m², in 3 of 34 films with an ending or moved ions that keep their phase. The largest gain was 0.09 J/m², or 8% of their mean surface energy.", "The records give the forms so found, but a film with no such start may have missed as much.", "In PBEsol, Quantum ESPRESSO's energies for each area differ from VASP's by 1.1% on average, in 82 of our bare films.", "On average over the 83 of our bare TiO2 films that had both, one-shot HSE06 differs from self-consistent HSE06 by 1.2% in the energy for each area, -0.04 eV (-0.4%) in the ionisation energy and +0.40 eV (+10.1%) in the gap.", "All these functionals put the anatase, brookite and α-PbO₂-type crystals under rutile, but calorimetry has the first two 27 and 7 meV per cation over it (Ranade et al., 2002), so comparisons of TiO2's phases are biased against rutile."], "doubts": ["Some of these results are doubtful; see the notes after them."], "thickness_at_the_crystal's_density_nm": 1.38, "r²SCAN+rVV10_phase": "Of the 42 bonds that its middle has as cut, it has broken 0, and it has made 0 new. As vectors they lie 0.07 Å from the crystal's. The coordination there is 5.8. So it keeps its phase.", "energies": {"about": "The film's energy over that of its crystal and the gases, for the area of its two faces, so it's their mean. The cell takes up 4 HCl and gives off 2 H2O, as free molecules at 0 K.", "surface_energy_J_per_m2": {"r²SCAN+rVV10": 0.607, "r²SCAN": 0.506, "PBEsol": 0.414, "LDA": 0.501, "one-shot HSE06": 0.421, "HSE06": 0.428, "spread_as_percent_of_the_main_value": 32}, "the_compound's_usual_phase": "rutile (P4₂/mnm)", "the_film's_energy_over_that_phase's_crystal_and_the_gases_meV_per_cation": {"r²SCAN+rVV10": 160.1, "r²SCAN": 117.9, "PBEsol": 78.0, "LDA": 113.8, "one-shot HSE06": 79.4, "HSE06": 82.4}, "its_own_crystal's_part_of_that_meV_per_cation": {"r²SCAN+rVV10": -15.8, "r²SCAN": -28.7, "PBEsol": -41.9, "LDA": -31.7, "one-shot HSE06": -42.7, "HSE06": -41.7}, "coverage": "3.59 × (O replaced by 2 Cl) per nm²", "energy_of_the_change_from_the_bare_film_eV": {"for": "each (O replaced by 2 Cl)", "r²SCAN+rVV10": -1.333, "r²SCAN": -1.126, "PBEsol": -1.035, "LDA": -1.232, "one-shot HSE06": -0.962, "HSE06": -0.967, "methods_agree_on_the_sign": "yes"}}, "r²SCAN+rVV10_stress": {"about": "The film's stress beyond its crystal's, as the mean of its two faces. It's positive where a face would shrink, and x is along the cell's first axis.", "surface_stress_N_per_m": {"xx": -1.0, "yy": -1.66, "xy": 0.8}}, "levels_eV": {"the_top's_vacuum_over_the_bottom's": {"r²SCAN+rVV10": 0.03, "r²SCAN": 0.03, "PBEsol": 0.01, "LDA": 0.01, "HSE06": 0.03}, "about_the_edges": "Against the vacuum beside each face. The film's own edges are its last filled and first empty levels, wherever in the film they lie. The crystal's edges are those of the bulk, placed by the mean potential at the middle layers' cations, so they leave out surface states and confinement.", "the_film's_own_edges": {"r²SCAN+rVV10": {"top": {"ionisation_energy": 8.49, "electron_affinity": 5.88}, "bottom": {"ionisation_energy": 8.46, "electron_affinity": 5.85}, "gap": 2.6}, "one-shot HSE06": {"top": {"ionisation_energy": 9.09, "electron_affinity": 5.02}, "bottom": {"ionisation_energy": 9.06, "electron_affinity": 4.99}, "gap": 4.07}, "HSE06": {"top": {"ionisation_energy": 9.16, "electron_affinity": 5.49}, "bottom": {"ionisation_energy": 9.13, "electron_affinity": 5.46}, "gap": 3.66}}, "the_crystal's_edges": {"r²SCAN+rVV10": {"top": {"ionisation_energy": 8.68, "electron_affinity": 5.97}, "bottom": {"ionisation_energy": 8.65, "electron_affinity": 5.94}, "gap": 2.72}, "one-shot HSE06": {"top": {"ionisation_energy": 9.39, "electron_affinity": 5.14}, "bottom": {"ionisation_energy": 9.36, "electron_affinity": 5.11}, "gap": 4.25}, "HSE06": {"top": {"ionisation_energy": 9.46, "electron_affinity": 5.6}, "bottom": {"ionisation_energy": 9.43, "electron_affinity": 5.57}, "gap": 3.86}}, "change_in_the_crystal's_ionisation_energy_from_the_bare_film_as_the_faces'_mean": {"r²SCAN+rVV10": 0.66, "one-shot HSE06": 0.65, "HSE06": 0.67, "methods_agree_on_the_sign": "yes"}}, "r²SCAN+rVV10_structure": {"about": "Coordinations are Hoppe's effective ones, with their weighted bond lengths. An anion's charge is Bader's, with its hydrogens'. A face's anions are those down to 1.2 Å under its outer layer of cations.", "space_group_within_0.05_A": "P1", "its_cut_leaves_two_like_faces": false, "the_crystal": {"coordination": 5.8, "bond_A": 1.943, "bader_charge_e": 2.35, "anions": ["16 O on 3 cations at 1.96 Å, -1.18 e"]}, "layers_of_cations_from_the_top": {"coordination": [4.7, 5.4, 5.7, 5.8, 5.7, 5.0], "bond_A": [1.949, 1.948, 1.941, 1.943, 1.965, 1.966], "bader_charge_e": [2.25, 2.32, 2.35, 2.35, 2.32, 2.25]}, "each_face's_anions_and_any_foreign_ones_inside": {"top": ["1 Cl on 1 cation at 2.19 Å, -0.53 e", "1 Cl on 2 cations at 2.54 Å, -0.63 e", "2 O on 2 cations at 1.80 Å, -1.03 e", "1 O on 3 cations at 1.93 Å, -1.17 e"], "bottom": ["1 Cl on 1 cation at 2.19 Å, -0.53 e", "1 Cl on 2 cations at 2.47 Å, -0.62 e", "1 O on 2 cations at 1.82 Å, -1.01 e", "2 O on 3 cations at 1.94 Å, -1.15 e"]}, "cell_A": [[5.123, 0.0, 0.0], [0.0, 5.441, 0.0], [0.0, 0.0, 31.3]], "fractional_positions": {"Cl": "0.9135 0.8723 0.7770; 0.2071 0.3216 0.7051; 0.5351 0.8623 0.2897; 0.2129 0.4331 0.2230", "Ti": "0.9455 0.9007 0.7074; 0.4047 0.0450 0.6482; 0.8660 0.4016 0.6479; 0.9046 0.8949 0.5779; 0.3888 0.5698 0.5763; 0.6688 0.3859 0.5019; 0.1697 0.0727 0.5002; 0.1647 0.5714 0.4308; 0.6665 0.8768 0.4294; 0.3821 0.0842 0.3561; 0.8856 0.3917 0.3526; 0.2821 0.4873 0.2914", "O": "0.7781 0.6404 0.6846; 0.2628 0.8291 0.6843; 0.7173 0.1211 0.6803; 0.5526 0.3651 0.6185; 0.0710 0.1029 0.6180; 0.0645 0.5940 0.6074; 0.5709 0.8591 0.6067; 0.7125 0.6260 0.5423; 0.2133 0.8295 0.5421; 0.3458 0.3266 0.5359; 0.8450 0.1266 0.5358; 0.9955 0.3679 0.4723; 0.4930 0.0901 0.4702; 0.4899 0.5929 0.4607; 0.9938 0.8700 0.4596; 0.8407 0.6146 0.3984; 0.3435 0.8214 0.3934; 0.2129 0.3150 0.3919; 0.7171 0.1074 0.3854; 0.5663 0.3657 0.3247; 0.0367 0.6428 0.3202; 0.1134 0.1954 0.3170"}}, "notes_on_the_results": {"doubts": ["It was cut through a plane of cations, which left at least one face grooved or stepped, with its outer plane only partly filled. Its layers here are equal groups of cations in order of their heights as cut, and one may span two planes. Its faces have since rearranged, and a cation has moved by 2.0 Å.", "It lies on another cut of the crystal than the one that breaks the fewest bonds, on which it ended higher or left its phase. Like films may lie on either cut, and a difference between them can be mainly due to that.", "The bare film that its change counts from lies on another cut of the crystal, so that change includes rearranging the film from one cut to the other."]}, "run_times": ["a crystal's r²SCAN+rVV10 relaxation in VASP, with steps from PET-MAD (24 atoms): 976 s on 16 vCPUs (Intel Xeon).", "a search of the faces with the learned potential PET-MAD, 7 runs (36 to 38 atoms): 169 to 414 s each on 16 vCPUs (AMD EPYC, Intel Xeon).", "a film's r²SCAN+rVV10 relaxation in VASP, with steps from PET-MAD, 5 runs (36 to 38 atoms): 803 to 1,456 s each on 16 vCPUs (AMD EPYC, Intel Xeon).", "relaxations with the learned potential PET-MAD, 3 runs (36 to 38 atoms): 19 to 31 s each on 8 vCPUs (AMD EPYC).", "a film's single points in VASP, in r²SCAN+rVV10, r²SCAN, PBEsol and the LDA, with Bader's charges by critic2, 2 runs (36 to 38 atoms): 564 to 784 s each on 16 vCPUs (AMD EPYC, Intel Xeon).", "a film's one-shot HSE06 single point in VASP, after one in r²SCAN+rVV10, 2 runs (36 to 38 atoms): 364 to 644 s each on 16 vCPUs (AMD EPYC).", "a film's HSE06 single point in VASP, after one in r²SCAN+rVV10, 2 runs (36 to 38 atoms): 2,184 to 5,698 s each on 32 vCPUs (AMD EPYC).", "a crystal's single points in VASP, in r²SCAN+rVV10, r²SCAN, PBEsol and the LDA, with Bader's charges by critic2, 2 runs (6 to 24 atoms): 170 to 459 s each on 8 vCPUs (AMD EPYC).", "a crystal's one-shot HSE06 single point in VASP, after one in r²SCAN+rVV10, 2 runs (24 atoms): 167 to 318 s each on 16 vCPUs (AMD EPYC).", "a crystal's HSE06 single point in VASP, after one in r²SCAN+rVV10, 3 runs (6 to 24 atoms): 2,179 to 6,388 s each on 32 vCPUs (AMD EPYC).", "a crystal's single points in VASP, in r²SCAN+rVV10, r²SCAN, PBEsol and the LDA, with Bader's charges by critic2 (24 atoms): 640 s on 16 vCPUs (AMD EPYC).", "a crystal's r²SCAN+rVV10 relaxation in VASP, with steps from PET-MAD (6 atoms): 218 s on 8 vCPUs (AMD EPYC).", "a crystal's one-shot HSE06 single point in VASP, after one in r²SCAN+rVV10 (6 atoms): 351 s on 8 vCPUs (AMD EPYC).", "a molecule's r²SCAN+rVV10 relaxation in VASP, and its single points in the other functionals, 2 runs (2 to 3 atoms): 239 to 457 s each on 16 vCPUs (AMD EPYC)."]}